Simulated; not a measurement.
{"formula": "TiNiGe", "space_group": "Pnma", "property": "electric field gradients and quadrupole couplings", "method": {"name": "r²SCAN", "program": "our DFT code", "known_error": "In our tests on 74 crystals, 83 quadrupole couplings of various elements lay typically 10% from the measured ones, and within 25% four times in five, though small ones can be far off."}, "notes": ["The gradients are for atoms at rest. Vzz is the tensor's principal value of largest size. A coupling is the size of eQVzz/h, for the isotope's tabulated quadrupole moment Q (Stone, IAEA, INDC(NDS)-0833, 2021).", "The gradient at Ni is less sure than the known error says. In our repeats of gradients over 0.3 × 10²¹ V/m² that passed our other checks, our DFT code's and VASP's sizes differed by over a quarter at 17 of 48 sites of Ni and 12 of 44 of Ir, against 4% of all others.", "The remaining notes are on the crystal's structure and ground state.", "A real form can lie above another if it is made at high pressure or temperature. DFT can also misrank two forms, as r²SCAN puts rutile above anatase, and hcp Co above bcc."], "caution": "Some of these results are doubtful; see the notes after them.", "structure": {"cell": {"a": 6.231, "b": 3.723, "c": 7.092}, "sites": [["Ti", "4c", 0.0246, 0.25, 0.1874], ["Ni", "4c", 0.1374, 0.25, 0.56], ["Ge", "4c", 0.2575, 0.25, 0.8796]], "relaxed_in": "r²SCAN", "starting_structure": "a calculated one from the Materials Project"}, "values": {"sites": {"Ti": {"Vzz_1e21_V_per_m2": -2.0, "asymmetry": 0.12, "Vzz_axis": "towards a neighbouring Ni", "isotope": "49Ti", "quadrupole_coupling_size_MHz": 11.9, "highest_NQR_line_MHz": 2.55}, "Ni": {"Vzz_1e21_V_per_m2": 1.57, "asymmetry": 0.38, "isotope": "61Ni", "quadrupole_coupling_size_MHz": 6.13, "highest_NQR_line_MHz": 3.14}, "Ge": {"Vzz_1e21_V_per_m2": 3.49, "asymmetry": 0.53, "isotope": "73Ge", "quadrupole_coupling_size_MHz": 16.6, "highest_NQR_line_MHz": 2.7}}}, "ground_state": {"method": "r²SCAN", "program": "our DFT code", "energy_above_hull_meV_per_atom": 48, "magnetic_order": "none"}, "notes_on_the_results": {"notes": ["Among the atoms of Ti, Vzz lies along 2 different directions.", "At Ni and Ge, a coarser mesh of k-points may change the gradient by up to a quarter, or by 0.04 × 10²¹ V/m² where it is small.", "The remaining notes are on the crystal's structure and ground state.", "The crystal lies 48 meV per atom above another structure of this formula, one built by analogy with a form of TiPtGe, in space group F-43m."]}, "run_times": {"this_property": ["Our DFT code, r²SCAN single point with electric field gradients (12 atoms, 1,120 k-points): 20 s on 16 vCPUs (AMD EPYC).", "Our DFT code, r²SCAN single point with electric field gradients (12 atoms, 540 k-points): 22 s on 4 vCPUs (AMD EPYC).", "Together these used 6.8 vCPU-minutes."]}}